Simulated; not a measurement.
{"step": "CCCCC* → CCCC* + C*", "face": "Al₃Ta(110)", "about": "Part of a survey of atoms and small clusters of C, B, Si and P, some with N or O, which a precursor or co-reactant might leave in the thermal atomic layer deposition of Al3Ta on itself. The slab was cut from the crystal at rev-vdW-DF2's lattice (a = 3.846, c = 8.550 Å), and is 8.1 Å thick, with its lowest 57% of atoms held and Al outermost. In rev-vdW-DF2 it had the lowest surface energy of 23 endings of 9 low-index faces that aren't polar, each in its smallest cell, at chemical potentials midway between those of the film's equilibria with its two neighbouring solids. In rev-vdW-DF2's tests of this slab with Cl, CO and an adatom, a finer k-mesh than the energies' moved an energy of adsorption by up to 0.01 eV (0.7%), a wider cell (where the site was the same) by 0.01 eV (0.6%), and more held layers by 0.04 eV (2.3%), where the percentages are of those energies' mean size.", "method": "Plane-wave PAW DFT in our DFT code. rev-vdW-DF2 made the structures and vibrations, from starts that learned potentials proposed, and r²SCAN+rVV10, optB88-vdW and RPBE are single points on those structures. optB88-vdW is close kin to rev-vdW-DF2, so their agreement shows little, and RPBE has no dispersion, so it binds large fragments too weakly. A star marks what is adsorbed. Each fragment is alone in its cell on a clean face, where a film that grows is crowded and rough. Energies are electronic, with no zero-point energy unless they say so. The slab is Al66Ta18, with its lowest 48 atoms held, in a cell of 1.40 nm² by 22.5 Å, with a dipole correction. Its k-mesh is 2×2 shifted for structures and 3×3 for energies, which are extrapolated from a Gaussian smearing of 0.2 eV. Each energy had a search for lower electronic states. rev-vdW-DF2's also tested for a magnet, and the other methods have spin only where it found one. Wavenumbers are with the slab held still, so by the reduced mass the stretch of a bond to one of its atoms is too low, by up to about half where that atom is much the lighter. Reactants and products are each at their lowest found, and apart, from runs that aren't among those timed here. Atoms count as bonded within 1.22 times the sum of their covalent radii plus 0.1 Å, and hollows of different stacking aren't told apart.", "search": "The learned potential PET-MAD began 18 scans and 40 guesses with the bonds half made, and refined the lowest, which it also tried at 24 other places. Another learned potential climbed from 32 copies of the lowest tops. DFT tried 3 of the lowest paths, and a lower one may exist. Moves between sites and conformers are taken to be faster than the step. One calculator jumped between all these structures, which is the likely cause of any warning on its trajectory's energy.", "known_errors": ["Against 15 barriers of small molecules on Ru, Rh, Ir and NiAl, derived from measurements (three are those of functionals that match molecular beams, one of them RPBE), the mean absolute error was 0.41 eV (46% of the mean size) in rev-vdW-DF2, 0.50 (55%) in r²SCAN+rVV10, 0.35 (39%) in optB88-vdW and 0.16 (18%) in RPBE. On average rev-vdW-DF2 put the 7 from the gas 0.56 eV (77%) too low, the 5 splittings on the surface 0.29 eV (31%) too low and the 3 recombinations 0.28 eV (22%) too high. In rev-vdW-DF2, 29 differences between them of over 0.2 eV (0.87 on average) were 58% off, and 86% had the right sign. So rev-vdW-DF2 missed our pass mark (0.2 eV and 25%, with differences under 50% off and 85% right in sign). RPBE met it. Trends between faces are barely tested. No measured case had a halogen, a precursor or a large ligand, or was on Mo or a silicide.", "No measured case had B, Si, P, a bare cluster or a C–C scission, and the error in an energy of formation grows with each atom.", "A random 162 steps were searched again on PET-MAD alone, about three times as hard and from another seed. In rev-vdW-DF2 its top was over 0.1 eV lower (about 14% of a typical barrier) in 24, and that much higher in 11. Only 10 of the lower ones were converged saddles that lead to the products, and those were at most 0.5 eV lower.", "As a test of the program alone, VASP made r²SCAN+rVV10 single points on the same structures for 1099 steps of smaller fragments without spin. Its barriers differed from our DFT code's by a mean 0.004 eV (0.6% of their mean size), and by at most 0.03."], "outcome": "The top is a saddle that was converged on DFT's forces, with a negative curvature along its mode. DFT relaxations from its two sides gave the structures before and after it. Those could stop at 0.05 eV/Å, so either may be a shelf and no true minimum.", "top_above_the_reactants_eV": {"rev-vdW-DF2": 1.27, "r²SCAN+rVV10": 1.54, "optB88-vdW": 1.23, "RPBE": 1.56, "range": "0.33 eV, 24% of their mean size (0.31 eV without RPBE)"}, "reaction_energy_eV": {"rev-vdW-DF2": 0.72, "r²SCAN+rVV10": 0.96, "optB88-vdW": 0.67, "RPBE": 1.05, "range": "0.38 eV, 45% of their mean size (0.29 eV without RPBE)", "signs": "agree"}, "rates": {"about": "By transition-state theory, at kT/h over the highest in free energy of the top and the two sides, with no tunnelling, diffusion or count of equivalent paths. Where two fragments meet, a constant is per site, and is to be multiplied by both coverages. The adsorbate's atoms vibrate harmonically on a rigid slab, with imaginary modes and those under 50 cm⁻¹ raised to that, which understates the entropy of what is loosely bound.", "°C": [200, 300, 400], "forward": {"rev-vdW-DF2_zero_point_change_to_the_top_eV": -0.04, "rev-vdW-DF2_prefactor_over_the_top_at_300_°C_per_s": "2.7e+12", "log10_rate_constant_per_s": {"rev-vdW-DF2": [-0.7, 1.6, 3.2], "r²SCAN+rVV10": [-3.6, -0.8, 1.2], "optB88-vdW": [-0.3, 1.9, 3.5], "RPBE": [-3.7, -0.9, 1.1], "range": [3.4, 2.8, 2.4], "range_without_RPBE": [3.3, 2.7, 2.3]}}, "backward": {"rev-vdW-DF2_zero_point_change_to_the_top_eV": -0.04, "rev-vdW-DF2_prefactor_over_the_top_at_300_°C_per_s": "1.1e+13", "log10_rate_constant_per_s": {"rev-vdW-DF2": [7.6, 8.6, 9.3], "r²SCAN+rVV10": [7.3, 8.3, 9.1], "optB88-vdW": [7.4, 8.4, 9.2], "RPBE": [8.0, 8.9, 9.6], "range": [0.7, 0.6, 0.5], "range_without_RPBE": [0.3, 0.3, 0.2]}}}, "in_rev-vdW-DF2": {"apart": {"CCCCC*": "C to 2 Al and 1 Ta; C to 1 Al and 1 Ta; C to 1 Al; C to 2 Al; C to 3 Al and 1 Ta", "C*": "C to 3 Al and 1 Ta", "CCCC*": "C to 2 Al and 1 Ta (×2); C to 1 Al and 1 Ta (×2)"}, "along_the_path": {"before": {"eV_against_the_top_on_the_structures_mesh": -0.59, "parting_C4–C5_Å": 1.54, "bonded": "C to 2 Al and 1 Ta (×2); C to 1 Al and 1 Ta (×2); C to 3 Al and 1 Ta"}, "top": {"eV_against_the_top_on_the_structures_mesh": 0.0, "parting_C4–C5_Å": 2.28, "bonded": "C to 2 Al and 1 Ta (×2); C to 1 Al and 1 Ta (×2); C to 3 Al and 1 Ta"}, "after": {"eV_against_the_top_on_the_structures_mesh": -0.26, "parting_C4–C5_Å": 2.89, "bonded": "C to 2 Al and 1 Ta (×2); C to 1 Al and 1 Ta (×2); C to 3 Al and 1 Ta"}}, "at_the_top": {"bonds_to_the_slab_Å": {"C1–Al(s)": [1.94, 2.06], "C1–Ta(s)": [2.22], "C2–Al(s)": [1.98], "C2–Ta(s)": [2.3], "C3–Al(s)": [1.96], "C3–Ta(s)": [2.34], "C4–Al(s)": [1.95, 2.14], "C4–Ta(s)": [2.37], "C5–Al(s)": [2.01, 2.04, 2.07], "C5–Ta(s)": [2.27]}, "own_bonds_Å": {"C1–C2": 1.43, "C2–C3": 1.46, "C3–C4": 1.41}, "bader_charge_e": -6.47, "bader_charges_e": {"C1": -1.58, "C2": -0.77, "C3": -0.76, "C4": -1.23, "C5": -2.13}, "work_function_eV": {"clean": 4.01, "with_it": 4.21}, "d_band_centre_of_the_bonded_atoms_when_clean_eV": 0.47, "largest_move_of_a_slab_atom_Å": 0.4, "wavenumbers_cm-1": "321i 272 358 393 417 428 456 489 511 537 591 759 1013 1155 1210", "structure_Å": "C1 0.00 0.00 0.37; C2 -0.77 1.13 0.81; C3 -2.23 1.11 0.79; C4 -2.97 -0.03 0.41; C5 -5.19 0.45 0.31; Ta(s) -1.40 0.45 -1.30; Al(s) 1.40 0.43 -1.08; Al(s) -0.06 -1.94 0.25; Al(s) 0.05 2.84 0.24; Al(s) -2.87 2.87 0.21; Al(s) -4.07 0.45 -1.35; Al(s) -2.78 -1.97 0.29; Ta(s) -6.80 0.42 -1.29; Al(s) -5.53 -1.59 0.21; Al(s) -5.54 2.46 0.20"}}, "run_times": ["a search for a fragment's poses with the learned potential PET-MAD (89 atoms): 985 s on 16 vCPUs (Intel Xeon).", "a search for a step's saddles with the learned potential PET-MAD (89 atoms): 1,110 s on 16 vCPUs (Intel Xeon).", "rev-vdW-DF2 search for a saddle and its ends in our DFT code, with the learned potential PET-MAD choosing the steps, 2 runs (89 atoms): 332 to 1,126 s each on 16 vCPUs (AMD EPYC).", "rev-vdW-DF2 relaxation of a slab in our DFT code (84 atoms): 35 s on 16 vCPUs (AMD EPYC).", "rev-vdW-DF2 single point on a slab in our DFT code, with a search for lower electronic states, 3 runs (84 to 89 atoms): 15 to 209 s each on 16 vCPUs (AMD EPYC).", "r²SCAN+rVV10 single point on a slab in our DFT code, with a search for lower electronic states, 2 runs (84 to 89 atoms): 89 to 265 s each on 16 vCPUs (AMD EPYC, Intel Xeon).", "optB88-vdW single point on a slab in our DFT code, with a search for lower electronic states, 2 runs (84 to 89 atoms): 43 to 116 s each on 16 vCPUs (AMD EPYC, Intel Xeon).", "RPBE single point on a slab in our DFT code, with a search for lower electronic states, 2 runs (84 to 89 atoms): 25 to 48 s each on 16 vCPUs (AMD EPYC).", "searches for saddles and their ends with a learned potential, and not DFT (89 atoms): 23 s on one shared H100.", "rev-vdW-DF2 force constants of an adsorbate by finite differences in our DFT code (89 atoms): 409 s on 16 vCPUs (AMD EPYC)."]}